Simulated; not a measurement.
{"formula": "BaAg2Ga3", "space_group": "Cmcm", "property": "plasma frequency and Fermi velocity", "method": {"name": "r²SCAN", "program": "The DFT code and BoltzTraP2 26.3.1", "known_error": "In our tests on 28 metals, its plasma frequencies missed the measured ones by 13% in the median and were mostly too high, most of all in the magnets Fe and FeSn, at 1.7 and 2.6 times the measured."}, "notes": ["BoltzTraP2 interpolated the bands from 943 irreducible k-points. The sums over the Fermi surface are at 300 K, without spin–orbit coupling. The plasma frequency is Drude's, unscreened. All electrons are taken to have one mean free path λ, which isn't calculated. Correlations that make electrons heavier are left out."], "structure": {"cell": {"a": 10.878, "b": 8.607, "c": 5.614}, "sites": [["Ba", "4c", 0, 0.1703, 0.25], ["Ag", "8e", 0.289, 0, 0], ["Ga", "4c", 0, 0.5818, 0.25], ["Ga", "8g", 0.1847, 0.7752, 0.25]], "relaxed_in": "r²SCAN", "starting_structure": "a calculated one from the Alexandria database"}, "values": {"plasma_frequency_eV": 2.97, "rms_fermi_velocity_1e5_m_per_s": 5.29, "resistivity_times_mean_free_path_1e-16_ohm_m2": 31.1, "lowest_plasma_frequency_eV": 1.98, "highest_plasma_frequency_eV": 3.39, "resistivity_times_mean_free_path_along_best_axis_1e-16_ohm_m2": 24.9, "resistivity_times_mean_free_path_along_worst_axis_1e-16_ohm_m2": 59.8}, "ground_state": {"method": "r²SCAN", "program": "dft", "energy_above_hull_meV_per_atom": 64, "magnetic_order": "none"}, "notes_on_the_results": {"notes": ["The plasma frequency is 3.39 eV along c, 3.34 along b and 1.98 along a, with a root mean square of 2.97. On their own k-mesh, these sums have 0.27 states per eV and atom at the Fermi level.", "The resistivity times λ is 24.9 × 10⁻¹⁶ Ω m² along c, 25.3 along b and 59.8 along a, with a harmonic mean of 31.1."]}, "run_times": {"this_property": ["r²SCAN single point with band energies, 7 runs (12 atoms, 180 k-points): from 10 s (bands at 58 k-points) to 36 s (bands at 943 k-points) on 16 vCPUs (AMD EPYC), summing to 2.2 min.", "BoltzTraP2, band interpolation and Boltzmann transport, 4 runs (12 atoms, 7 bands): from 4 s (58 irreducible k-points) to 7 s (943 irreducible k-points) on 4 vCPUs (AMD EPYC), summing to 20 s.", "Together these used 37 vCPU-minutes."]}}